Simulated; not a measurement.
{"formula": "As2Se3", "space_group": "P-1", "property": "self-trapping of a carrier as a small polaron", "of": {"carrier": "electron"}, "method": {"name": "r²SCAN+rVV10 supercell at one k-point, searched from several distortions in PBEsol, with the carrier's self-interaction avoided by taking its energy from an orbital of the distorted, neutral cell and its forces from a run with a twentieth of it, and corrected for the cell's size", "program": "VASP 6.6.1, with our DFT code for the permittivities, and pydefect 0.10.1 for the correction", "known_error": "In 34 cases in oxides and halides, of which only three were free holes, it agreed with measurement on whether a carrier traps itself."}, "notes": ["A starting distortion around a single atom was calculated for As, and for no other element. A lower state may have been missed, since the starting structures covered three of the four sites of As.", "The remaining notes are on the crystal's structure and ground state.", "The gap in r²SCAN+rVV10 is typically 20 to 30% too narrow, by our tests."], "structure": {"cell": {"a": 6.063, "b": 9.103, "c": 10.547, "alpha": 102.12, "beta": 102.63, "gamma": 89.73}, "sites": [["As", "2i", 0.0573, 0.1292, 0.1643], ["As", "2i", 0.1786, 0.8173, 0.3373], ["As", "2i", 0.3925, 0.6878, 0.6667], ["As", "2i", 0.3942, 0.3701, 0.8275], ["Se", "2i", 0.0545, 0.2848, 0.8804], ["Se", "2i", 0.0854, 0.0779, 0.3829], ["Se", "2i", 0.2316, 0.3792, 0.2438], ["Se", "2i", 0.2604, 0.4275, 0.6104], ["Se", "2i", 0.3219, 0.7824, 0.8853], ["Se", "2i", 0.4955, 0.881, 0.2551]], "relaxed_in": "r²SCAN+rVV10", "starting_structure": "a guess, made by putting other elements into another crystal's structure, and relaxing or resizing it with learned potentials"}, "values": {"trapping_energy_eV": 0.0}, "ground_state": {"method": "r²SCAN+rVV10", "program": "our DFT code", "energy_above_hull_meV_per_atom": 21, "magnetic_order": "none"}, "notes_on_the_results": {"notes": ["The supercell has 60 atoms, and its images lie 11.0 Å apart. In that cell, at one mean-value k-point, away from Γ, VASP relaxed four starting distortions with PBEsol, in which none bound the electron, and then the likeliest of them with r²SCAN+rVV10. In r²SCAN+rVV10, at that k-point, the undistorted cell's lowest empty orbital is 51% on Se and 49% on As, counting only what lies within spheres about the atoms, which would miss much of it if it is s-like. The electron's level is the energy of the lowest empty orbital of the distorted, neutral cell.", "A localised electron is only metastable, and costs 0.14 eV more than a free one at the conduction-band bottom. So the trapping energy is given as 0. Its level lies 0.42 eV below that edge, and the distortion costs 0.56 eV.", "29% of its orbital is on one As, with 17% on one Se and 7% on another As nearby. The first As's 3 bonds to Se, of 2.42 Å, change by between −0.04 and +0.38 Å. At one Se, the angle between its two bonds closes from 98° to 89°.", "These energies already include pydefect's correction for the cell's small size, mostly for the ions' polarisation beyond it. It lowers the electron's energy by 0.04 eV and deepens its level by 0.07 eV, but those parts depend on the supercell, and only the totals belong to the crystal. The correction uses a high-frequency permittivity of 6.5 to 8.5 by axis, and a static permittivity of 7.2 to 10.2 by axis.", "The remaining notes are on the crystal's structure and ground state.", "The crystal lies 21 meV per atom above another structure of this formula, a measured one (COD 9011471) in space group P2_1/c."]}, "run_times": {"this_property": ["Our DFT code, r²SCAN single point (20 atoms, 24 k-points): 25 s on 4 vCPUs (AMD EPYC).", "Our DFT code, r²SCAN single point (20 atoms, 72 k-points): 20 s on 16 vCPUs (AMD EPYC).", "Our DFT code, r²SCAN single point with band energies, 3 runs (20 atoms, 24 k-points): from 15 s (bands at 15 k-points) to 26 s (bands at 84 k-points) on 16 vCPUs (AMD EPYC), summing to 61 s.", "Our DFT code, r²SCAN DFPT Γ-point phonons, permittivity and Born charges with their ground state (20 atoms, 36 k-points, further k-points of its own for the field's response): 4.5 min on 16 vCPUs (Intel Xeon).", "pydefect, finite-size charge corrections: 5 s on 4 vCPUs (AMD EPYC)."]}}